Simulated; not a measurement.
{"formula": "K3Pu2VS6", "space_group": "C2/m", "property": "band gap", "method": {"name": "HSE06, without phonons or spin–orbit coupling", "program": "dft", "known_error": "We have no test on such magnets, and in our tests on four magnetic dioxides of actinides HSE06 missed the measured gap by 0.3 eV on average."}, "notes": ["The least direct gap is taken within one spin.", "HSE06's band edges were sought on its k-mesh, at points where the ground state's bands lie at or near their edges, and where its own levels pointed to a narrower gap. So a place that symmetry doesn't fix is usually taken from those bands, and is only rough.", "HSE06 can open a false gap in a magnetic chalcogenide, pnictide or intermetallic compound of V, Cr, Fe, Co or Ni that is really a metal, or make a real gap far too wide: in one of our tests three times the measured one.", "HSE06 with spin–orbit coupling isn't set up here for magnets.", "Spin–orbit coupling, which is left out, splits a partly filled f shell, and may change this gap markedly.", "Coordinates of k are in the reciprocal axes of the conventional cell.", "The remaining notes are on the crystal's structure and ground state.", "A partly filled 5f shell has several states in r²SCAN, and a calculation can end in one that is up to 0.1 eV per atom above the lowest, with another gap and another ranking of the magnetic orders.", "r²SCAN puts the filled 5f levels of plutonium too high and the empty ones too low, which can close a gap, and then makes its magnetic order unreliable.", "r²SCAN can give a metal moments that are too large, or that the real one lacks, and can choose the wrong order."], "caution": "The crystal's structure or ground state is in some doubt; see the notes after the results.", "values": {"band_gap_eV": 0.98, "gap_type": "indirect, but nearly direct", "valence_top_at": "Γ", "conduction_bottom_at": "near k = (0.52, 0.01, −0.37)", "least_direct_gap_eV": 1.01, "least_direct_gap_at": "Γ", "band_gap_with_spin_orbit_eV": null}, "structure": {"cell": {"a": 6.833, "b": 12.042, "c": 7.649, "beta": 107.81}, "sites": [["K", "2a", 0, 0, 0], ["K", "4g", 0, 0.3313, 0], ["Pu", "4h", 0, 0.1654, 0.5], ["V", "2d", 0, 0.5, 0.5], ["S", "4i", 0.2507, 0, 0.6989], ["S", "8j", 0.2227, 0.3428, 0.6962]], "relaxed_in": "r²SCAN", "starting_structure": "a calculated one from the Alexandria database"}, "ground_state": {"method": "r²SCAN", "program": "dft", "energy_above_hull_meV_per_atom": 43, "band_gap_eV": 0.0, "band_gap_with_spin_orbit_eV": 0.0, "magnetic_order": "ferromagnetic", "kind_of_order_is_decided_in_this_method": false}, "notes_on_the_results": {"notes": ["Both edges belong to the majority spin.", "The structure was relaxed as a metal's, since r²SCAN leaves it no gap.", "The remaining notes are on the crystal's structure and ground state.", "The ground state's moments on plutonium are the spins alone, without the orbital moments that spin–orbit coupling brings. The real moments on plutonium, and their order, may be quite different, or they may vanish.", "The magnetic order is undecided, since the lowest states are too close to rank with confidence.", "The ground state's bands, in r²SCAN, touch or overlap only slightly, and that functional can close a real gap.", "Spin–orbit coupling takes the ground state's density of states at the Fermi level from 0.18 to 0.33 per eV per atom."]}, "run_times": {"this_property": ["HSE06 single point with band energies (12 atoms, 4×4×4 k-mesh, bands at 2 k-points, spin-polarised): 14 min on 16 vCPUs (Intel Xeon).", "HSE06 single point with band energies (12 atoms, 4×4×4 k-mesh, bands at 2 k-points, spin-polarised): 12 min on 32 vCPUs (Intel Xeon).", "PBEsol+U single point, 2 runs (12 atoms, 12 k-points, spin-polarised): 26 to 53 s each on 4 vCPUs (Intel Xeon).", "PBEsol+U search for the lowest filling of the orbitals (12 atoms, 12 k-points, spin-polarised, light settings): 5.6 min on 4 vCPUs (Intel Xeon).", "Together these used 10 vCPU-hours."]}}